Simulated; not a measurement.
{"film": "amorphous Ga–Zn oxide (Ga:Zn = 1:1)", "defect": "one H in an oxygen vacancy", "series": "Single H atoms in oxygen vacancies in amorphous Ga–Zn oxide (Ga:Zn = 1:1), from site to site", "method": "Plane-wave PAW DFT in our DFT code, at the one k-point (¼, ¼, ¼) and at the film's own fixed lattice. r²SCAN found the structures, with the middle of a smooth cutoff at 330 eV in the searches and then at 540 eV. HSE06, DD-PBE0 and HISS are single points at those structures, at 510 eV. DD-PBE0 has 1/ε∞ = 0.306 of exact exchange, by the film's calculated ε∞, and HISS is a double range-separated hybrid. An even number of electrons was relaxed without spin, and then tested for a lower magnetic state in r²SCAN, but in the hybrids only at saddles with a narrow gap. \"HSE06, relaxed\" is no single point, but has each structure converged again in HSE06. At each charge DFT relaxed starting structures about the site, and for a full shell that stayed there a learned potential proposed more. The lowest form at the site was taken, which needn't be the lowest in the cell. Where hops were searched, it then settled, step by step, into any lower minimum that it reaches with its electrons kept, either over less than 0.2 eV or, if that minimum is no hop away, by a way no higher than its lowest hop. Values are for the settled form unless they say otherwise. Only forms with the H on metal were searched, and a hydroxyl beside trapped electrons may lie lower. Further electrons count as the defect's if a metal within 4.2 Å of the H has a good share of them, so their trap may be a new bond beside it. Some starts at −1 moved metals or an O by 1 to 3 Å to make room for one, and how fast such a form arises is unknown. The learned potential followed up only the first round of those starts, and only where that gave a new or lower form. A formation energy has the Fermi level at the conduction edge, counts O from ½O₂ and H from ½H₂ at rest, and has Kumagai and Oba's correction for a charge's images. A level (q/q′) is the Fermi level at which those charges tie. Levels are counted from the same method's conduction edge in the perfect cell, with its atoms at rest, so a negative one is in the gap and a positive one in the band. That edge is at Γ, from a 2×2×2 mesh. Electrons that spread over more than a quarter of the atoms are the band's, and give no value. Atoms' shares and charges, lengths and harmonic wavenumbers are r²SCAN's. A free energy adds the ideal gas and three modes for each atom that comes or goes, and no other change in the film's vibrations or edges. To see whether the glass itself had relaxed, each full shell's form was undone, with any missing O put back in the best of up to 25 holes. A form one hop away wasn't, and may include such a gain. It's the end of one of the lowest few hops, and others may end lower. In, Ga and Zn count as bonded to O within 2.65, 2.35 and 2.5 Å, and to H within 2.45, 2.2 and 2.25. A bond to O is broken or made if it passes that by 0.15 Å on both sides. Coordinates are in Å from the O, the vacant site, the H or the middle of two H.", "film's_making": "The film is modelled by 8 cubic, periodic and stoichiometric cells of 162 atoms, with no surface and no hydrogen of their own. A learned potential cooled each from a melt, at 10 K/ps from 1,900 to 700 K, at no pressure. r²SCAN relaxed the cells to zero pressure, though a cube keeps a shear stress of about 1 GPa, and aged them: it put a vacancy (neutral, and +2) or a proton at each O, or a hydride beside each metal atom, relaxed, undid that and relaxed again, and kept any form that was over 0.04 eV lower with no O–O or metal–metal bond. A wider search can still find lower ones. A sputtered or ALD film isn't made so, and its structure may differ.", "known_errors": "At 34 sites r²SCAN's search was repeated with twice the effort and another seed. Of their 60 forms, 49 kept their energy within 0.05 eV. Seven came out lower, by up to 0.4 eV (about 30% of r²SCAN's gap), and four higher, by up to 0.75. Forms in five compositions were relaxed again in cells eight times as large, in r²SCAN at the lower cutoff and with no new search. Some bare vacancies then gave their electrons to the band, and fell by 0.4 to 1.5 eV (30% of r²SCAN's gap or more), so the small cell can hold forms that a film wouldn't. They were all three neutral ones whose filled level lay within 0.3 eV of the conduction edge, three of 13 from there to 0.7, and seven of nine at +1 within 0.6, but none of 13 deeper forms. With electrons kept at the defect, 39 levels moved by 0.05 eV (root mean square; 4% of that gap), and 81 formation energies by 0.06, but 20 others, in which more than five atoms move over 0.5 Å, by 0.18 (15%). At the same structures, 16 r²SCAN levels differed in VASP by 0.04 eV, and 40 formation energies by 0.07 (root mean squares; 3 and 5% of the gap). From each method's conduction edge, 29 levels lay on average 0.57 eV higher in r²SCAN than in the RPA with G₀W₀'s edge, and 0.40 higher in HSE06 (19 and 14% of G₀W₀'s gap). DD-PBE0's and HISS's differed from the RPA's by 2 and 5% of it (root mean squares), though their gaps are 17% wider. Those tests were made before starts that rearrange the film were added at −1. With about twice the starts, that form's energy then stayed within 0.05 eV at 11 of 16 sites, fell at two, by up to 0.7 eV (about half of r²SCAN's gap), and rose at three, by up to 0.5. In cells eight times as large, 20 forms with two electrons trapped beside one H were relaxed again too. Five of the nine whose filled level lay over r²SCAN's conduction edge or within 0.3 eV of it gave them to the band, but none of 11 deeper ones. With their electrons kept, their levels moved by 0.05 eV (root mean square; 3% of r²SCAN's gap). ", "lab_check": "We found no measured thermodynamic level or formation energy of this defect in an amorphous film, so those and their trends with composition are unchecked. In crystalline ZnO, r²SCAN makes H on an O site a shallow donor, as is observed. Five of hydrogen's harmonic wavenumbers in crystalline ZnO and In₂O₃ were 5.3% from measured ones in r²SCAN (root mean square, with the stretches' anharmonicity taken out), which just misses our bar of 5%. This defect's two were 8% low and 5% high. HSE06's gap of amorphous InGaZnO₄ is 21% under measured ones, and DD-PBE0's and HISS's are 8 to 9% over.", "cell": {"atoms": "Ga36 Zn36 O90", "side_Å": 12.61, "film's_density_g/cm³": 5.17}, "site": "cell 1, site 110 (GaZn3), an O that was chosen at random, apart from its cell's others", "that_O_in_the_perfect_film": {"its_metals_(and_how_many_O_each_has)": "Ga at 1.89 Å (4 O), Zn at 1.94 Å (4 O), Zn at 1.97 Å (4 O), Zn at 2.05 Å (4 O)", "Bader_charge_e": -1.29, "electron's_potential_energy_over_the_mean_at_O_eV": -0.49, "atoms_within_3.5_Å_xyz": "O 0.00 0.00 0.00; Ga -0.82 1.69 -0.23; Zn 0.71 0.17 1.80; Zn 1.57 -0.49 -1.10; Zn -1.26 -1.47 -0.67; O 0.55 2.82 0.30; O 1.25 -2.40 -1.15; O -2.44 1.61 0.50; O -2.45 -1.52 0.92; O -0.78 2.28 -1.98; O 0.05 -2.66 1.62; O 1.02 -0.13 -2.95; O -1.92 -0.75 -2.37; O -0.73 -0.15 3.11; Ga -1.38 -1.80 2.47; O 3.32 -0.11 -0.60; Ga -3.34 0.07 0.60"}, "cell's_gap_eV": {"r²SCAN": 1.7, "HSE06": 2.92, "DD-PBE0": 4.19, "HISS": 3.87, "HSE06, relaxed": 2.95}, "calculated_static_permittivity_in_the_correction": 10.8, "charges": [{"charge": "+1", "starting_structures": "28", "hydrogen_is": "H on metal", "hydrogen": [{"nearest_O_Å": 2.682, "its_metals": "Zn at 1.61 Å (3 O), Zn at 1.63 Å (4 O)", "Bader_charge_e": -0.44}], "from_the_chosen_site_Å": 0.86, "film's_change": {"furthest_move": "Ga by 1.34 Å", "move_over_0.5_Å": "2 Ga, 3 Zn and 5 O", "bonds_broken": "1 Ga–O and 2 Zn–O", "bonds_made": "3 Ga–O and 3 Zn–O"}, "atoms_within_3.5_Å_xyz": "H 0.00 0.00 0.00; Zn 0.71 -0.35 -1.40; Zn -0.72 1.00 1.06; O -0.02 -2.21 -1.51; O -2.60 1.30 0.28; O 2.57 -0.11 -1.39; O -0.50 -2.54 1.45; O 0.93 1.80 2.16; O -0.42 2.97 0.10; O -1.37 0.05 2.68; Zn -2.13 -1.88 -1.35; O 0.12 0.09 -3.24; O -2.95 -1.54 0.43; Ga -1.96 -1.66 2.16; Zn 1.44 -2.52 1.76", "H's_wavenumbers_cm⁻¹": [1997, 625, 348], "formation_energy_eV": {"r²SCAN": 3.54, "HSE06": 3.7, "DD-PBE0": 4.3, "HISS": 4.41, "HSE06, relaxed": 3.71}, "of_which_the_images'_correction_in_r²SCAN_eV": 0.15, "to_add_for_a_free_energy_eV": {"note": "Those two gases can't be in equilibrium together. In H₂, water sets a far lower potential for O, which wasn't calculated."}}, {"charge": "0", "starting_structures": "11, of which 5 gave electrons to the conduction band", "hydrogen_is": "H on metal", "hydrogen": [{"nearest_O_Å": 2.758, "its_metals": "Zn at 1.63 Å (2 O), Zn at 1.64 Å (3 O)", "Bader_charge_e": -0.42}], "trapped_electrons": {"of_the_highest_filled_level": "Ga with 3 O has 24% (and gains 0.50 e), Zn with 2 O has 17% (and gains 0.34 e)", "closest_of_those_metals": "Ga–Zn at 2.54 Å, against 2.95 in the perfect film"}, "from_the_chosen_site_Å": 1.51, "film's_change": {"furthest_move": "O by 0.76 Å", "move_over_0.5_Å": "4 O and 2 Zn", "bonds_broken": "1 Zn–O", "bonds_made": "1 Ga–O and 1 Zn–O"}, "trapped_electrons'_Kohn–Sham_level_eV": {"r²SCAN": -0.49, "HSE06": -1.24, "DD-PBE0": -2.4, "HISS": -1.94, "HSE06, relaxed": -1.13}, "formation_energy_eV": {"r²SCAN": 4.95, "HSE06": 4.98, "DD-PBE0": 5.1, "HISS": 5.4, "HSE06, relaxed": 4.97}}, {"charge": "−1", "starting_structures": "47, of which 23 gave electrons to the conduction band and 4 went to another place or bonding", "hydrogen_is": "H on metal", "hydrogen": [{"nearest_O_Å": 2.513, "its_metals": "Zn at 1.60 Å (3 O), Zn at 1.92 Å (3 O)", "Bader_charge_e": -0.43}], "trapped_electrons": {"of_the_highest_filled_level": "Ga with 3 O has 15% (and gains 0.74 e), Zn with 3 O has 11% (and gains 0.32 e), Zn with 3 O has 9% (and gains 0.23 e)", "closest_of_those_metals": "Ga–Zn at 2.62 Å, against 3.22 in the perfect film"}, "from_the_chosen_site_Å": 2.16, "film's_change": {"furthest_move": "O by 0.81 Å", "move_over_0.5_Å": "2 O and 1 Ga", "bonds_broken": "1 Zn–O", "bonds_made": "1 Ga–O and 1 Zn–O"}, "atoms_within_3.5_Å_xyz": "H 0.00 0.00 0.00; Zn -1.22 0.78 0.69; Zn -0.54 -0.13 -1.84; Zn 1.37 0.79 1.84; O 1.37 0.21 -2.10; Zn 0.07 -2.35 1.23; O 0.61 -0.84 2.47; O -0.11 2.09 1.79; O 1.55 -2.48 -0.02; O -1.80 -2.25 0.68; O -0.54 -2.08 -2.08; Zn 2.21 -1.38 -1.55; O -1.28 2.75 -0.59; Zn 1.88 1.97 -1.76; O -2.49 0.26 2.09; Ga -2.68 1.56 -1.36; O 3.10 1.15 1.00", "H's_wavenumbers_cm⁻¹": [1628, 824, 558], "trapped_electrons'_Kohn–Sham_level_eV": {"r²SCAN": -0.68, "HSE06": -1.47, "DD-PBE0": -2.59, "HISS": -2.1, "HSE06, relaxed": -1.43}, "formation_energy_eV": {"r²SCAN": 4.78, "HSE06": 4.46, "DD-PBE0": 4.09, "HISS": 4.66, "HSE06, relaxed": 4.44}, "of_which_the_images'_correction_in_r²SCAN_eV": 0.11, "to_add_for_a_free_energy_eV": {"for its H, against 0.05 bar of H₂": {"100 °C": 0.3}, "note": "Those two gases can't be in equilibrium together. In H₂, water sets a far lower potential for O, which wasn't calculated."}}], "level_(+1/−1)_from_the_conduction_edge_eV": {"r²SCAN": 0.62, "HSE06": 0.38, "DD-PBE0": -0.1, "HISS": 0.12, "HSE06, relaxed": 0.36}, "stable_charge_at_the_conduction_edge,_before_any_hop": {"r²SCAN": "+1", "HSE06": "+1", "DD-PBE0": "−1", "HISS": "+1", "HSE06, relaxed": "+1"}, "those_methods_agree_on_it": false, "formation_energy_of_this_site's_vacancy_with_no_H,_before_any_settling_elsewhere,_by_charge_eV": {"+2": {"r²SCAN": 5.11, "HSE06": 5.58, "DD-PBE0": 6.79, "HISS": 6.89, "HSE06, relaxed": 5.6}, "0": {"r²SCAN": 3.85, "HSE06": 3.71, "DD-PBE0": 3.86, "HISS": 4.19, "HSE06, relaxed": 3.69}}, "energy_of_filling_it_from_H₂,_for_each_H,_with_electrons_at_the_conduction_edge_eV": {"from charge 0 to +1": {"r²SCAN": -0.31, "HSE06": -0.01, "DD-PBE0": 0.45, "HISS": 0.23, "HSE06, relaxed": 0.02}, "from charge +2 to +1": {"r²SCAN": -1.57, "HSE06": -1.88, "DD-PBE0": -2.48, "HISS": -2.48, "HSE06, relaxed": -1.89}}, "notes": ["At charge +1, the film doesn't go back once the defect is undone, but in r²SCAN stays 0.69 eV over where it began.", "At charge 0, in r²SCAN, the highest filled level lies over the conduction edge or within 0.6 eV of it, so in a larger cell the band may take its electrons.", "At charge −1, a start in which the vacancy or its H went to another place or bonding lay 0.4 eV lower in the search."], "note_on_the_runs": "A run of rough relaxations has up to four, with the time of all and the steps of the longest.", "run_times": ["rough r²SCAN relaxations of a search, in our DFT code, 39 runs (162 atoms): 52 to 2,035 s each on 4 vCPUs (AMD EPYC, Intel Xeon).", "relaxations with a learned potential, and not DFT (162 atoms): 5 s on one shared H100.", "rough r²SCAN relaxations of a search, in our DFT code, 9 runs (162 atoms): 9 to 43 s each on one H100.", "r²SCAN relaxation and single point, in our DFT code, 4 runs (162 atoms): 13 to 19 s each on one H100.", "single points in HSE06, DD-PBE0, HISS, with the search for lower states, in our DFT code, 4 runs (162 atoms): 36 to 125 s each on one H100.", "HSE06 relaxation and single point, in our DFT code, 4 runs (162 atoms): 20 to 72 s each on one H100.", "r²SCAN force constants by finite differences, in our DFT code, 3 runs (162 atoms): 309 to 533 s each on 8 vCPUs (AMD EPYC 9755, Intel Xeon).", "the molecule O₂ in each method, in our DFT code (2 atoms): 79 s on one H200.", "the molecule H₂ in each method, in our DFT code (2 atoms): 50 s on one H200.", "r²SCAN relaxation and single point, in our DFT code (162 atoms): 249 s on 8 vCPUs (Intel Xeon).", "single points in r²SCAN, HSE06, DD-PBE0, HISS, with the search for lower states, in our DFT code (162 atoms): 133 s on one H100.", "single points in HSE06, with the search for lower states, in our DFT code (162 atoms): 36 s on one H100."]}